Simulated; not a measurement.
{"step": "SiH2Cl2* → SiH2Cl* + Cl*", "covered_by": "I*, 8 in the cell, or 5.2 a nm²", "face": "NbSi₂(10-12)", "about": "Part of a network of reactions for the thermal atomic layer deposition of NbSi2 on itself. The slab was cut from the crystal at rev-vdW-DF2's lattice (a = 4.810, c = 6.607 Å), and is 7.6 Å thick, with its lowest 52% of atoms held and Si outermost. In rev-vdW-DF2 it had the lowest surface energy, by only 1 to 3%, of 24 endings of 6 low-index faces that aren't polar, each in its smallest cell, at chemical potentials midway between those of the film's equilibria with its two neighbouring solids. In rev-vdW-DF2's tests of this slab with Cl, CO and an adatom, a finer k-mesh than the energies' moved an energy of adsorption by up to 0.006 eV (0.5%), a wider cell (where the site was the same) by 0.01 eV (1.0%), and more held layers by 0.03 eV (2.5%), where the percentages are of those energies' mean size.", "method": "Plane-wave PAW DFT in our DFT code. rev-vdW-DF2 made the structures and vibrations, from starts that learned potentials proposed, and r²SCAN+rVV10, optB88-vdW and RPBE are single points on those structures. optB88-vdW is close kin to rev-vdW-DF2, so their agreement shows little. RPBE has no dispersion, so it binds large fragments too weakly, to the slab and to each other. A star marks what is adsorbed. Energies are electronic, with no zero-point energy unless they say so. PET-MAD ran with D3 dispersion. The slab is Nb27Si60, with its lowest 45 atoms held, in a cell of 1.53 nm² by 25 Å, with a dipole correction. Its k-mesh is 2×2 shifted for structures and 3×3 shifted for energies, which are extrapolated from a Gaussian smearing of 0.2 eV. Each energy had a search for lower electronic states. rev-vdW-DF2's also tested for a magnet, and the other methods have spin only where it found one. In a bond or a structure the slab's atoms are marked (s) and the layer's (l), and z is from the slab's highest atom under the layer alone. Atoms count as bonded within 1.22 times the sum of their covalent radii plus 0.1 Å, and hollows of different stacking aren't told apart. Wavenumbers are with the slab held still, so by the reduced mass the stretch of a bond to one of its atoms is too low, by up to about half where that atom is much the lighter. The layer is held still too, so the stretch of a heavy atom's bond to one of its light atoms can be several times too low. The layer's copies are spectators, and whatever the equation names is added to them. Every structure has that same count, which stay whole on the slab but are arranged anew, and its energy is taken against the layer alone, as its own search arranged it, which needn't be the lowest way. What is added can squeeze the spectators into the rest of a small cell, which can cost more than on a wide face at this coverage. Only a metal atom that is added, bare or in a complex, may bond to spectators, and not if one of its ligands is their like. Any other bond to one counts as another species, and so as another step. Whether such a layer would form, or last at a process's temperature, isn't tested here. Each reactant and product is at its lowest found, in a cell of its own with the whole layer. But SiH2Cl2* was sought by landing the free molecule, so a lower form may lie behind a barrier. A path may pass through such a form, and the values still count from the given one.", "the_layer_alone_in_rev-vdW-DF2": {"copies_by_their_bonds": {"I to 1 Nb and 1 Si": 6, "I to 1 Si": 2}}, "search": "The learned potential PET-MAD began 18 scans and 40 guesses with the bonds half made, tried tops in 64 further arrangements of the spectators, and refined the lowest. DFT tried 3 of its lowest paths, and a lower one may exist. Moves between sites, of the spectators too, are taken to be faster than the step.", "known_errors": ["Against 15 barriers of small molecules on Ru, Rh, Ir and NiAl, derived from measurements (three are those of functionals that match molecular beams, one of them RPBE), the mean absolute error was 0.41 eV (46% of the mean size) in rev-vdW-DF2, 0.50 (55%) in r²SCAN+rVV10, 0.35 (39%) in optB88-vdW and 0.16 (18%) in RPBE. On average rev-vdW-DF2 put the 7 from the gas 0.56 eV (77%) too low, the 5 splittings on the surface 0.29 eV (31%) too low and the 3 recombinations 0.28 eV (22%) too high. In rev-vdW-DF2, 29 differences between them of over 0.2 eV (0.87 on average) were 58% off, and 86% had the right sign. So rev-vdW-DF2 missed our pass mark (0.2 eV and 25%, with differences under 50% off and 85% right in sign). RPBE met it. Trends between faces are barely tested. No measured case had a halogen, a precursor or a large ligand, or was on Mo or a silicide.", "That check is of clean faces. Among spectators only two values were checked, water's binding among O on Ru and CO's barrier to burning among O on Rh (with 0.44 of a layer, against the measured 0.5), and the mean absolute error was 0.18 eV (20% of the mean size) in rev-vdW-DF2, 0.33 (37%) in r²SCAN+rVV10, 0.18 (21%) in optB88-vdW and 0.27 (30%) in RPBE. These are too few for a pass.", "A lower arrangement may exist. A fragment that is no step's reactant has seldom had such a start.", "Of 161 random states and tops on covered faces, a search twice as long from another seed found one lower by over 0.1 eV for 29 (18%), by 1.12 eV at most, and only a higher one for 25. It found one for 1 of the 2 that had none.", "In 14 random cases with no spin in the narrower cells, VASP's r²SCAN+rVV10 gave the saddles' heights over their two ends within 0.008 eV of this program's on average (1.0% of their mean size), and 0.04 eV at worst."], "outcome": "The top is a saddle that was converged on DFT's forces, with a negative curvature along its mode. DFT relaxations from its two sides gave the structures before and after it. Those could stop at 0.05 eV/Å, so either may be a shelf and no true minimum.", "top_above_the_reactants_eV": {"covered": {"r²SCAN+rVV10": 1.25, "optB88-vdW": 1.21, "RPBE": 1.49}, "clean": {"r²SCAN+rVV10": 0.19, "optB88-vdW": 0.26}}, "top_above_the_free_molecule_eV": {"covered": {"r²SCAN+rVV10": 0.73, "optB88-vdW": 0.58, "RPBE": 1.8, "signs": "agree"}, "clean": {"r²SCAN+rVV10": -0.74, "optB88-vdW": -0.53, "RPBE": 0.18}}, "top_above_the_products_eV": {"covered": {"r²SCAN+rVV10": 1.84, "optB88-vdW": 1.81, "RPBE": 1.92}, "clean": {"r²SCAN+rVV10": 0.99, "optB88-vdW": 0.89, "RPBE": 0.81}}, "reaction_energy_eV": {"covered": {"rev-vdW-DF2": -0.58, "r²SCAN+rVV10": -0.59, "optB88-vdW": -0.59, "RPBE": -0.42, "range": "0.17 eV, 31% of their mean size (0.01 eV without RPBE)", "signs": "agree"}, "clean": {"rev-vdW-DF2": -0.71, "r²SCAN+rVV10": -0.79, "optB88-vdW": -0.64, "RPBE": -0.6}}, "rise_of_the_top_from_the_clean_face_eV": {"r²SCAN+rVV10": 1.47, "optB88-vdW": 1.11, "RPBE": 1.61, "signs": "agree"}, "rates": {"about": "By transition-state theory, at kT/h over the highest in free energy of the top and the two sides, with no tunnelling, diffusion or count of equivalent paths. Where two fragments meet, a constant is per site, and is to be multiplied by both coverages. The adsorbate's atoms vibrate harmonically on a rigid slab, with imaginary modes and those under 50 cm⁻¹ raised to that, which understates the entropy of what is loosely bound. They leave out the layer's own vibrations and the entropy of its arrangements.", "°C": [200, 300, 400], "forward": {"rev-vdW-DF2_zero_point_change_to_the_top_eV": -0.03, "rev-vdW-DF2_prefactor_over_the_top_at_300_°C_per_s": "2.9e+11", "log10_rate_constant_per_s": {"rev-vdW-DF2": [-0.2, 1.8, 3.3], "r²SCAN+rVV10": [-1.6, 0.7, 2.3], "optB88-vdW": [-1.1, 1.1, 2.6], "RPBE": [-4.2, -1.4, 0.5], "range": [4.0, 3.2, 2.8], "range_without_RPBE": [1.4, 1.1, 1.0]}}, "backward": {"rev-vdW-DF2_zero_point_change_to_the_top_eV": -0.01, "rev-vdW-DF2_prefactor_over_the_top_at_300_°C_per_s": "1.3e+12", "log10_rate_constant_per_s": {"rev-vdW-DF2": [-6.0, -2.8, -0.6], "r²SCAN+rVV10": [-7.4, -4.0, -1.6], "optB88-vdW": [-7.1, -3.7, -1.3], "RPBE": [-8.2, -4.7, -2.2], "range": [2.2, 1.9, 1.6], "range_without_RPBE": [1.4, 1.2, 1.0]}}, "from_the_gas": {"about": "Of an ideal gas that is trapped at every collision, and then either leaves or takes this step, on 15 sites a nm². It assumes a free way to where the path begins, which may be a ready hole in the layer, so the real chance may be orders of magnitude lower.", "collisions_per_site_and_s_at_10_Pa": [8000.0, 7300.0, 6700.0], "log10_chance_per_collision_if_the_way_in_is_free": {"rev-vdW-DF2": [-11.1, -9.8, -8.9], "r²SCAN+rVV10": [-12.4, -10.8, -9.7], "optB88-vdW": [-10.7, -9.5, -8.6], "RPBE": [-23.7, -20.2, -17.7], "range": [13.0, 10.7, 9.1], "range_without_RPBE": [1.7, 1.3, 1.1]}}}, "in_rev-vdW-DF2": {"apart": {"SiH2Cl2*": "it lies clear of the slab", "Cl*": "Cl to 1 Si", "SiH2Cl*": "Si to 1 Si"}, "along_the_path": {"before": {"eV_against_the_top_on_the_structures_mesh": -1.07, "parting_Cl1–Si2_Å": 2.07, "bonded": "it lies clear of the slab"}, "top": {"eV_against_the_top_on_the_structures_mesh": 0.0, "parting_Cl1–Si2_Å": 2.53, "bonded": "Cl to 1 Si; Si to 1 Si"}, "after": {"eV_against_the_top_on_the_structures_mesh": -0.27, "parting_Cl1–Si2_Å": 3.69, "bonded": "Cl to 1 Si; Si to 2 Si; H to 1 Si"}}, "at_the_top": {"bonds_to_the_slab_Å": {"Cl1–Si(s)": [2.24], "Si2–Si(s)": [2.73]}, "own_bonds_Å": {"Cl1–Si2": 2.53, "Si2–H3": 1.49, "Si2–H4": 1.48, "Si2–Cl5": 2.11}, "bader_charge_e": -0.47, "bader_charges_e": {"Cl1": -0.69, "Si2": 2.19, "H3": -0.62, "H4": -0.62, "Cl5": -0.74}, "work_function_eV": {"the_layer_alone": 4.75, "with_it": 5.01}, "wavenumbers_cm-1": "97i 59 63 91 137 147 190 269 434 558 685 757 811 2080 2189", "to_the_nearest_spectators_Å": ["H4–I(l) 2.92", "Si2–I(l) 3.37", "Si2–I(l) 3.52"], "structure_Å": "Cl1 0.00 0.00 2.01; Si2 1.89 1.67 2.08; H3 3.32 1.98 1.78; H4 0.95 2.81 2.22; Cl5 2.17 0.94 4.04; Si(s) -0.56 0.47 -0.11; Si(s) 1.85 1.65 -0.65; I(l) -0.26 5.44 1.80; I(l) 3.92 -0.93 1.39; I(l) 3.59 4.72 2.51"}}, "notes": ["SiH2Cl2* is bound differently on the clean face (Si to 2 Nb and 1 Si; H to 1 Nb (×2)), so the two faces' values are of unlike states.", "The two faces' tops are bound in unlike ways, so their difference includes a change of path.", "In RPBE the reactant lies above the free molecule at this structure, so barriers and rates from that state mean little there."], "doubts": ["Some of these results are doubtful; see the notes after them."], "notes_on_the_results": {"doubts": ["SiH2Cl2*, with the layer, moves an atom of the slab by about 0.77 Å, so it doesn't simply lie on the face as that was cut.", "In rev-vdW-DF2 1 of 3 starts of SiH2Cl2* on the clean face didn't stay as they were. The lowest of those became SiHCl2* + H*, 0.22 eV above the given state, which may be short-lived.", "The top, with the layer, moves an atom of the slab by about 0.99 Å, so it doesn't simply lie on the face as that was cut."]}, "run_times": ["a search for a fragment's layers with the learned potential PET-MAD (103 atoms): 1,825 s on 16 vCPUs (AMD EPYC).", "anneals by molecular dynamics, and relaxations with a learned potential, and not DFT (95 atoms): 102 s on one shared H100.", "relaxations with a learned potential, and not DFT (95 atoms): 1 s on one shared H100.", "rev-vdW-DF2 relaxation of a slab in our DFT code, 5 runs (95 atoms): 56 to 130 s each on 16 vCPUs (AMD EPYC).", "rev-vdW-DF2 single point on a slab in our DFT code, with a search for lower electronic states, 3 runs (95 to 100 atoms): 25 to 353 s each on 16 vCPUs (AMD EPYC).", "a search for a fragment's poses with the learned potential PET-MAD (92 atoms): 770 s on 16 vCPUs (AMD EPYC).", "a search for a step's saddles with the learned potential PET-MAD, 2 runs (92 to 100 atoms): 513 to 2,056 s each on 16 vCPUs (AMD EPYC).", "a search for a fragment's poses among spectators with the learned potential PET-MAD (100 atoms): 524 s on 16 vCPUs (AMD EPYC).", "rev-vdW-DF2 search for a saddle and its ends in our DFT code, with the learned potential PET-MAD choosing the steps (100 atoms): 1,819 s on 16 vCPUs (AMD EPYC).", "r²SCAN+rVV10 single point on a slab in our DFT code, with a search for lower electronic states, 2 runs (95 to 100 atoms): 170 to 217 s each on 16 vCPUs (AMD EPYC).", "optB88-vdW single point on a slab in our DFT code, with a search for lower electronic states, 2 runs (95 to 100 atoms): 76 to 88 s each on 16 vCPUs (AMD EPYC).", "RPBE single point on a slab in our DFT code, with a search for lower electronic states, 2 runs (95 to 100 atoms): 53 to 73 s each on 16 vCPUs (AMD EPYC).", "rev-vdW-DF2 force constants of an adsorbate by finite differences in our DFT code (100 atoms): 497 s on 16 vCPUs (AMD EPYC)."]}